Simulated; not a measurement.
{"property": "capture of carriers at a defect's level", "host": "silicon", "formula": "Si", "space_group": "Fd-3m", "defect": "Sb on a site of Si next to an interstitial Si", "symbol": "Sb_Si–Si_i", "level": "(+1/0)", "method": "Every value is calculated by DFT, and not measured, in our plane-wave PAW DFT code. Each is under its method's name: the screened hybrid HSE06; DD-r²SCAN, which is r²SCAN with a share of 1/ε∞ = 0.089 of unscreened exact exchange; the middle-range hybrid HISS; or plain r²SCAN, whose gap is too narrow. The cell has 216 sites, on r²SCAN's lattice, with a shifted 2×2×2 k-mesh and smooth cutoffs centred on 300 eV (HSE06, DD-r²SCAN, HISS and r²SCAN). Each charge's start came from a search of many sites, shapes and spins in r²SCAN and HSE06, on an earlier build. HSE06 relaxed those starts. To find two states that a downhill path joins, one charge's structure is then given the other charge and relaxed. Each method relaxed both states at those spins, and followed each along the line through the minima, with closed shells kept unpolarised. Lower electronic states were searched for at both minima's structures, and not at the other points. The points take a looser SCF tolerance than the default, which moved a test's energy by under 0.2 meV. Where the carrier leaves its orbital on the defect, the difference of the two curves is extended as a straight line. Levels have Kumagai and Oba's correction (Phys. Rev. B 89, 195205), and count from that method's own band edges. Cross-sections follow Alkauskas, Yan and Van de Walle (Phys. Rev. B 90, 075202), on each method's anharmonic curves. All take HSE06's electron–phonon coupling with the bands within 26 meV of the edge, uncorrected for the cell's charge, and a point charge's Sommerfeld factor at HSE06's harmonic mean mass. That analysis is by our own code. There is no spin–orbit coupling, dispersion term, vibrational entropy or narrowing of the gap by vibrations.", "lab_check": {"result": "This kind missed most of the marks that were set before it was compared with measurements. Only its levels passed. The figures are HSE06's, mostly for Si, Ge and GaN, and no gate oxide or silicon nitride was checked.", "levels": "Passed in HSE06 and DD-r²SCAN, and missed in the other two. 55 of 57 were found, and missed by 0.13 eV on average (10% of the gap), and by up to 0.67. DD-r²SCAN's missed by 0.13, HISS's by 0.18 and r²SCAN's by 0.28. Differences within a host missed by 0.14 eV, which is 90% of their mean size, though those over 0.2 eV had the right sign in 93% of pairs. The only three in oxides (Ga₂O₃ and ZnO) were all about 0.4 eV too shallow (34 to 71% of their depth). HSE06's gaps of GaN and AlN are 8% too narrow, and the other hybrids' 5 to 16% too wide. Oxides' gaps may be further off.", "relaxation_energies": "Missed. 20 were too large by 0.17 eV on average (53% of the measured mean), as an offset and not a factor, and the other hybrids' were larger still. In GaN about 0.07 eV of that comes from how the measured ones are defined. Changes within a host were good to 28%, and those over 0.1 eV had the right sign in 96% of pairs. Ten phonon energies were 37% too low, largely as they leave out the ions beyond the cell.", "light": "Missed. All 16 energies were too low, by 0.45 eV on average (17%; DD-r²SCAN's missed by 12% and HISS's by 11%) and by up to 1.3 in ZnO, though changes over 0.2 eV within a host all had the right sign. Ten widths in GaN were within 11% on average, but their order was unreliable.", "cross_sections": "Missed badly. 30 of 44 got a value. The 16 that release under three times their relaxation energy were off by a median factor of 10, and by up to 10⁵. The other 14 were off by a median factor of about 6,000, and by up to 10¹⁰ or more, nearly all too low, as were all 7 at attractive centres.", "barriers": "Missed. The cross-sections' own had a value for only 11, which missed by 0.02 eV on average, or as much as their size. Of the 16 classical barriers on the curves, 8 were under 0.1 eV, and the rest were 0.12 to 2.3 eV. So a high barrier or a small cross-section here doesn't show that the real capture is slow."}, "known_error": "A random sample, of 69 levels of 25 defects, was repeated in HSE06 in a cell about twice as large, at one k-point. In gaps over 2 eV the levels moved by 0.3% of the gap on average, the relaxation energies by 1.5% of their mean and the barriers by 5% of theirs. In narrower gaps those were 1.3%, 7% and 27%, the last mostly in a few cases. Cross-sections typically moved under twofold, but at worst by over 10⁵ (in Ge). By the later, fuller set of those repeats, about one in nine distances between the minima, and one in seven Huang–Rhys factors, moved by 10% or more. Searching 26 crossings in all coordinates changed their barriers by about 20% of their mean, and lowered 5 by over 0.1 eV. In a small cell, VASP's HSE06 repeated 172 sums of the two relaxation energies to 0.3% of their mean in the wider gaps, and to 0.5% in the narrower. In one more it ended in another electronic state, and was 55% higher. A barrier that rests on an extended curve is rough. Searching 61 defects again, with three times the random moves, found a lower state at 7 of their 183 stable charges (4%).", "definitions": "Q is the mass-weighted distance along the straight line from the higher charge's minimum (x = 0) to the lower's (x = 1). A charge's relaxation energy is its energy at the other's structure above its own minimum. Its phonon energy is from the cell's curvature along Q about that minimum, and its Huang–Rhys factor counts the phonons in its relaxation. A barrier on the curves is the least classical energy at which the two states meet, with the carrier at its band's edge. Tunnelling or a crossing off the line can make a real activation energy far lower, and a repulsive centre's field adds to it. Marcus's is (released − λ)²/4λ, for the mean relaxation energy λ, where the two are within twofold. A capture is inverted if it releases more than the final charge's relaxation energy. Light's energies are vertical ones, between the level and that band's edge. They're given where they lie in the gap and both charges keep the carrier on the defect, and don't show that it glows. A width is at half height, for a Gaussian. It takes one vibration along the line for all those in the cell, and so is narrower than they would give wherever soft and stiff ones both take part. A cross-section is for direct capture by many phonons alone, into one final structure, and is the coefficient over √(3kT/m), with the density-of-states mass. It leaves out capture through excited or hydrogen-like states, other vibrations, Auger capture and light, so a real one can be far larger. The carrier is taken to be in its band, though many oxides trap holes by themselves. A host's atom between the sites, with an empty site beside it, has sometimes just swung aside by about 1 Å, with its bonds whole. A small v is a vacancy.", "notes_with_values_in_HSE06_unless_they_name_another_method": ["Some of these results are doubtful; see the notes after them."], "band_gap_eV": {"HSE06": 1.14, "DD-r²SCAN": 1.15, "HISS": 1.42, "r²SCAN": 0.77}, "level_above_valence_band_eV": {"HSE06": 0.18, "DD-r²SCAN": 0.13, "HISS": 0.3, "r²SCAN": -0.04}, "distance_between_the_minima_u½Å": {"HSE06": 1.28, "DD-r²SCAN": 1.31, "HISS": 1.31, "r²SCAN": 1.24}, "longest_move_of_an_atom_Å": {"HSE06": 0.09, "DD-r²SCAN": 0.09, "HISS": 0.09, "r²SCAN": 0.08}, "states": [{"charge": 1, "net_spin_μB": 0, "structure_in_HSE06": "One Si lies between the sites, with 3 Si at 2.31 to 2.33 Å and 1 Sb at 2.47 Å. One Sb lies between the sites, with 7 Si at 2.47 to 3.16 Å. One Si lies between the sites, with 4 Si at 2.29 to 2.47 Å. A 4-fold site of Si is empty, 1.15 Å from the Si, 1.56 Å from the Sb and 3.64 Å from the Si. A 4-fold site of Si is empty, 2.51 Å from the Si, 1.74 Å from the Sb and 1.34 Å from the Si. The two empty sites are 2.36 Å apart. Of the host's other atoms, these have drawn apart: Si–Si from 2.36 to 3.42 Å.", "relaxation_energy_eV": {"HSE06": 0.04, "DD-r²SCAN": 0.04, "HISS": 0.04, "r²SCAN": 0.03}, "phonon_energy_meV": {"HSE06": 14, "DD-r²SCAN": 13, "HISS": 14, "r²SCAN": 13}, "Huang_Rhys_factor": {"HSE06": 2.7, "DD-r²SCAN": 2.8, "HISS": 2.9, "r²SCAN": 2.5}}, {"charge": 0, "net_spin_μB": 1, "structure_in_HSE06": "One Si lies between the sites, with 3 Si at 2.30 to 2.34 Å and 1 Sb at 2.45 Å. One Sb lies between the sites, with 5 Si at 2.45 to 3.04 Å. One Si lies between the sites, with 4 Si at 2.28 to 2.44 Å. A 4-fold site of Si is empty, 1.19 Å from the Si, 1.47 Å from the Sb and 3.62 Å from the Si. A 4-fold site of Si is empty, 2.58 Å from the Si, 1.76 Å from the Sb and 1.32 Å from the Si. The two empty sites are 2.36 Å apart. Of the host's other atoms, these have drawn apart: Si–Si from 2.36 to 3.43 Å.", "relaxation_energy_eV": {"HSE06": 0.04, "DD-r²SCAN": 0.04, "HISS": 0.05, "r²SCAN": 0.04}, "phonon_energy_meV": {"HSE06": 14, "DD-r²SCAN": 14, "HISS": 15, "r²SCAN": 14}, "Huang_Rhys_factor": {"HSE06": 2.8, "DD-r²SCAN": 2.9, "HISS": 3.1, "r²SCAN": 2.6}}], "electron_capture": {"reaction": "Sb_Si–Si_i(+1) + e⁻ → Sb_Si–Si_i(0)", "centre": "attractive", "energy_released_eV": {"HSE06": 0.96, "DD-r²SCAN": 1.02, "HISS": 1.12, "r²SCAN": 0.81}, "barrier_rests_on_an_extended_curve_in": "HSE06, DD-r²SCAN and r²SCAN", "barrier_on_the_curves_eV": {"HSE06": "over 2.5", "DD-r²SCAN": "over 2.5", "HISS": "over 2.5", "r²SCAN": "over 2.5"}, "Marcus's_barrier_eV": {"HSE06": "over 2.5", "DD-r²SCAN": "over 2.5", "HISS": "over 2.5", "r²SCAN": "over 2.5"}, "emitted_light_eV": {"HSE06": 0.91, "DD-r²SCAN": 0.98, "HISS": 1.07, "r²SCAN": 0.77}, "its_width_at_0_K_eV": {"HSE06": 0.06, "DD-r²SCAN": 0.06, "HISS": 0.06, "r²SCAN": 0.05}, "absorbed_light_that_frees_the_carrier_eV": {"HSE06": 0.99, "DD-r²SCAN": 1.06, "HISS": 1.16}, "doubts_on_the_cross_section": "In HSE06 the capture releases over three times its relaxation energy, where one vibration gives far too little, and other routes usually take over. An attractive centre often captures much faster through its hydrogen-like states.", "direct_multiphonon_cross_section_at_300_K_cm²": {"HSE06": "under 1e-24", "DD-r²SCAN": "under 1e-24", "HISS": "under 1e-24", "r²SCAN": "under 1e-24"}, "in_HSE06": {"coupling_eV_per_u½Å": 0.0052, "coupling_taken_at": "Sb_Si–Si_i(0)", "Sommerfeld_factor_at_300_K": 7.4}}, "hole_capture": {"reaction": "Sb_Si–Si_i(0) + h⁺ → Sb_Si–Si_i(+1)", "centre": "neutral", "energy_released_eV": {"HSE06": 0.18, "DD-r²SCAN": 0.13, "HISS": 0.3, "r²SCAN": -0.04}, "barrier_on_the_curves_eV": {"HSE06": 0.2, "DD-r²SCAN": 0.07, "HISS": 0.79, "r²SCAN": 0.04}, "Marcus's_barrier_eV": {"HSE06": 0.13, "DD-r²SCAN": 0.05, "HISS": 0.38, "r²SCAN": 0.04}, "emitted_light_eV": {"HSE06": 0.15, "DD-r²SCAN": 0.09, "HISS": 0.26}, "its_width_at_0_K_eV": {"HSE06": 0.05, "DD-r²SCAN": 0.05, "HISS": 0.06}, "absorbed_light_that_frees_the_carrier_eV": {"HSE06": 0.22, "DD-r²SCAN": 0.17, "HISS": 0.35}, "doubts_on_the_cross_section": "In HSE06 the capture releases over three times its relaxation energy, where one vibration gives far too little, and other routes usually take over.", "direct_multiphonon_cross_section_at_300_K_cm²": {"HSE06": 2.5e-19, "DD-r²SCAN": 4.5e-18, "HISS": 1.9e-23, "r²SCAN": 2.5e-20}, "its_range_among_the_hybrids_in_decades": 5.4, "in_HSE06": {"coupling_eV_per_u½Å": 0.0005, "coupling_taken_at": "Sb_Si–Si_i(+1)", "Sommerfeld_factor_at_300_K": 1.0, "coefficient_at_300_K_cm³_per_s": 3.9e-12, "cross_section_cm²": {"150 K": 2.9e-20, "450 K": 8.2e-19}, "its_activation_energy_near_300_K_eV": 0.08}}, "agreement_between_methods": {"the_level_lies": {"in the gap's lower half": "HSE06, DD-r²SCAN and HISS", "outside the gap": "r²SCAN"}, "the_lower_barrier_on_the_curves_is": {"the hole's": "HSE06, DD-r²SCAN, HISS and r²SCAN"}, "the_electron's_capture_is": {"inverted": "HSE06, DD-r²SCAN, HISS and r²SCAN"}, "the_hole's_capture_is": {"inverted": "HSE06, DD-r²SCAN and HISS", "not inverted": "r²SCAN"}, "range_of_λ_among_the_hybrids_as_percent_of_its_mean": 12}, "atoms_in_HSE06": {"orbital_that_takes_the_carrier": "By Löwdin's projections at x = 0.5 and one k-point, which can make like atoms differ, it has 42% on Sb1 (mostly p) and 8% on Si1 (mostly p), and 6% on the half of the atoms that is furthest from the defect.", "bonds_and_near_distances_that_change_most_Å_from_+1_to_0": ["Si7–Si1 2.471 → 2.442", "Si6–Si1 2.471 → 2.442", "Si6–Sb1 2.978 → 3.004", "Si7–Sb1 2.979 → 3.004", "Si2–Sb1 2.473 → 2.450", "Si10–Si9 2.364 → 2.346"], "columns": "atom | place at x = 0, in Å from the defect's middle | move to x = 1, in Å | moments at x = 0 and 1, in μB", "nearest_atoms": ["Si1 | -1.42 -0.95 -1.42 | 0.01 0.01 0.01 | 0.00 0.06", "Si2 | 0.33 1.61 0.33 | 0.01 0.06 0.01 | 0.00 0.02", "Sb1 | 0.72 -0.80 0.72 | 0.02 0.08 0.01 | 0.00 0.37", "Si3 | -1.31 1.33 -1.31 | 0.02 0.01 0.02 | 0.00 0.00", "Si4 | -0.61 2.31 2.32 | -0.01 0.04 0.00 | 0.00 0.02", "Si5 | 2.32 2.31 -0.61 | 0.00 0.04 -0.01 | 0.00 0.02", "Si6 | -2.00 -2.00 0.74 | 0.03 0.00 -0.02 | 0.00 0.03", "Si7 | 0.74 -2.00 -2.00 | -0.02 0.00 0.03 | 0.00 0.03", "Si8 | -3.13 -0.91 -3.13 | 0.01 0.00 0.01 | 0.00 0.00", "Si9 | 2.48 -0.81 2.48 | 0.01 -0.02 0.01 | 0.00 0.03", "Si10 | 3.66 -2.07 0.87 | -0.01 0.00 0.01 | 0.00 0.02"]}, "curves_in_HSE06": {"columns": "x | Q in u½Å | the cell's energy in eV above its own minimum, of Sb_Si–Si_i(+1) | of Sb_Si–Si_i(0). Brackets mark a point that the curve leaves out, as one charge's electrons are changing their state there or before it, and a dash one that wasn't obtained.", "points": ["-8.14 | -10.43 | 2.608 | (3.308)", "-6.04 | -7.74 | 1.409 | 1.982", "-4.00 | -5.12 | 0.605 | 0.998", "-1.94 | -2.48 | 0.140 | 0.347", "0.00 | 0.00 | 0.000 | 0.041", "0.25 | 0.32 | 0.002 | 0.023", "0.50 | 0.64 | 0.009 | 0.010", "0.75 | 0.96 | 0.021 | 0.003", "1.00 | 1.28 | 0.038 | 0.000", "2.85 | 3.65 | 0.307 | 0.143", "4.77 | 6.11 | 0.875 | 0.611", "6.65 | 8.51 | 1.739 | 1.414", "8.56 | 10.96 | 2.963 | 2.614"]}, "host_crystal": {"primitive_cell_Å": ["0.0000 2.7221 -2.7221", "-2.7221 -2.7221 0.0000", "0.0000 2.7221 2.7221"], "supercell_matrix": [[-3, -6, -3], [-3, 0, 3], [-3, 0, -3]], "nearest_image_Å": 16.3, "means_over_directions_in_HSE06": {"optical_permittivity": 11.22, "static_permittivity": 11.2}, "masses_of_one_band_and_valley_in_HSE06": {"electron": {"density_of_states": 0.32, "harmonic_mean": 0.26}, "hole": {"density_of_states": 0.57, "harmonic_mean": 0.22}}}, "notes_on_the_results": {"notes_with_values_in_HSE06_unless_they_name_another_method": ["This Sb_Si–Si_i(+1) lies 0.67 eV above the lowest that was found at that charge, which is no longer the defect as it's named. The level between the two charges' lowest states is at 0.85 eV from the valence band's edge.", "In Sb_Si–Si_i(+1), Sb has left its site.", "In Sb_Si–Si_i(0), Sb has left its site.", "In r²SCAN the level lies outside the gap, so one of the two charges would give up its carrier to a band."]}, "run_times": ["HSE06 relaxation and search for lower electronic states in our DFT code, 4 runs (217 atoms): 26 to 44 s each on one H100.", "HSE06 in our DFT code: both charges' relaxations, the points of both curves, and the searches for lower electronic states (217 atoms): 262 s on one H100.", "HSE06 relaxation of the perfect supercell, and band edges in the primitive cell, in our DFT code (216 atoms): 23 s on one H200.", "HSE06 electron–phonon couplings with the band edges in our DFT code (217 atoms): 227 s on one H100.", "DD-r²SCAN in our DFT code: both charges' relaxations, the points of both curves, and the searches for lower electronic states (217 atoms): 384 s on one H100.", "DD-r²SCAN relaxation of the perfect supercell, and band edges in the primitive cell, in our DFT code (216 atoms): 19 s on one H200.", "HISS in our DFT code: both charges' relaxations, the points of both curves, and the searches for lower electronic states (217 atoms): 307 s on one H100.", "HISS relaxation of the perfect supercell, and band edges in the primitive cell, in our DFT code (216 atoms): 29 s on one H100.", "r²SCAN in our DFT code: both charges' relaxations, the points of both curves, and the searches for lower electronic states (217 atoms): 3,017 s on 32 vCPUs (AMD EPYC 9755).", "r²SCAN relaxation of the perfect supercell, and band edges in the primitive cell, in our DFT code (216 atoms): 36 s on 32 vCPUs (AMD EPYC)."]}